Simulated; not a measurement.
{"series": "Adatoms on α-cristobalite SiO₂(101) with 4.9 single silanols per nm²", "what_changes": "the adatom", "about": "These values are gathered from the members' own records, and the series may have further members that aren't given here. A pair of members is compared in the methods that have both. The methods disagree on it if two put it in opposite orders, each by more than any stated margin, and it's otherwise too close to tell if one is within that margin. Signs are counted likewise. A percentage is null where the mean size is within the margin. Agreement between methods doesn't show that they're right.", "quantities": [{"quantity": "adsorption energy, in eV", "methods_and_checks": ["Plane-wave PAW in the DFT code. Sites and paths were searched on a learned potential that was corrected to each member's first method, and were converged in every semilocal one, while any hybrid's values are single points. An adsorption energy is from the clean slab and the free atom, and is negative where the atom binds. Against 26 measured adsorption energies of metal atoms, nearly all on metals, r²SCAN+rVV10's median error is 26% (0.53 eV; always guessing the measured median gives 15%), and it binds too strongly in 21. That misses our mark of 10%."], "members": [{"member": "Cu", "note": "Its own record lists a doubt, and the adatom is only metastable on the surface. The search's lowest site opens no bond of the surface's caps. A separate start, with the atom inside one of the surface's bonds to H, ended with one O–H bond open, 0.63 eV lower in r²SCAN+rVV10. So any barriers are those of a metastable adatom, and the barrier to that reaction wasn't calculated. Any adsorption energy in this series is that of the opened structure.", "r²SCAN+rVV10": -1.374, "rev-vdW-DF2": -0.83, "PBEsol": -1.055}, {"member": "Mo", "note": "Its own record lists a doubt, and the adatom is only metastable on the surface. A rearranged structure has an adsorption energy of -3.33 eV in r²SCAN+rVV10. Its lowest site has opened a bond of the surface's caps.", "r²SCAN+rVV10": -2.112, "rev-vdW-DF2": -2.278, "PBEsol": -2.312, "HSE06+D3(BJ)": -2.126}, {"member": "Ru", "note": "Its own record lists a doubt, and the adatom is only metastable on the surface. A rearranged structure has an adsorption energy of -2.98 eV in r²SCAN+rVV10. Its lowest site has opened a bond of the surface's caps.", "r²SCAN+rVV10": -2.166, "rev-vdW-DF2": -2.232, "PBEsol": -2.528, "HSE06+D3(BJ)": -1.885}, {"member": "Rh", "note": "Its own record lists a doubt. Its lowest site has opened a bond of the surface's caps.", "r²SCAN+rVV10": -2.208, "rev-vdW-DF2": -2.304, "PBEsol": -2.638, "HSE06+D3(BJ)": -1.751}, {"member": "Ir", "note": "Its own record lists a doubt, and the adatom is only metastable on the surface. A rearranged structure has an adsorption energy of -3.62 eV in r²SCAN+rVV10. Its lowest site has opened a bond of the surface's caps.", "r²SCAN+rVV10": -3.173, "rev-vdW-DF2": -3.172, "PBEsol": -3.71, "HSE06+D3(BJ)": -2.814}], "agreement": {"margin": 0.02, "all methods": {"on_each_member's_sign": {"agree": 5, "disagree": 0}, "on_each_pair's_order": {"agree": 7, "disagree": 3}}, "rev-vdW-DF2 against r²SCAN+rVV10": {"on_each_member's_sign": {"agree": 5, "disagree": 0}, "on_each_pair's_order": {"agree": 9, "disagree": 1}, "mean_difference": 0.0434, "mean_absolute_difference_as_percent_of_the_mean_size": 7.9, "mean_absolute_difference_in_changes_between_members_as_percent_of_their_mean_size": 41.1}, "PBEsol against r²SCAN+rVV10": {"on_each_member's_sign": {"agree": 5, "disagree": 0}, "on_each_pair's_order": {"agree": 10, "disagree": 0}, "mean_difference": -0.242, "mean_absolute_difference_as_percent_of_the_mean_size": 16.7, "mean_absolute_difference_in_changes_between_members_as_percent_of_their_mean_size": 52.6}, "HSE06+D3(BJ) against r²SCAN+rVV10": {"on_each_member's_sign": {"agree": 4, "disagree": 0}, "on_each_pair's_order": {"agree": 3, "disagree": 3}, "mean_difference": 0.271, "mean_absolute_difference_as_percent_of_the_mean_size": 11.5, "mean_absolute_difference_in_changes_between_members_as_percent_of_their_mean_size": 46.2}}}]}